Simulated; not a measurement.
{"title": "V dissolved in Ru₂Al₃", "series": ["Guests in Ru₂Al₃, on the Al site", "Guests in Ru₂Al₃, on the Ru site", "V in intermetallic compounds, on a host atom's site"], "method": "Plane-wave PAW DFT in our DFT code, in a neutral periodic cell of the ideal crystal, of fixed size, at 0 K, with no zero-point energy or spin–orbit coupling. The learned potential PET-MAD-S 1.6 proposed starting structures, and gives none of the values. r²SCAN relaxed them with quicker settings: a 2×2×2 k-mesh, a smearing of 0.2 eV, coarser grids, larger cores for a host's late metals, and plane waves that fade out around 390 eV. r²SCAN's energies are single points at those structures, on a 5×5×5 mesh (interpolated from a coarser one) with that cutoff at 450 eV and a search for lower electronic and magnetic states, and are extrapolated from a smearing of 0.1 eV to none. PBEsol, RPBE and optB86b-vdW gave single points on the coarse mesh, with spin only where r²SCAN has moments and with those structures stretched to each one's own lattice, and take r²SCAN's correction for the mesh.", "definitions": "A solution energy is that of putting one guest atom in the crystal, and is positive where that costs energy. The guest comes from body-centred cubic V. A removed host atom goes to a reservoir at either of two limits. Each is where the host meets that pure element (hexagonal close-packed Ru; face-centred cubic Al) or, if that comes first, where the other element's vacancies cost nothing. Each method has its own limits, which are named as in r²SCAN. These are outer bounds, which ignore antisites, the host's other compounds and any that the guest would form. A relaxation volume is by how much the defect would swell the crystal at a fixed shape (which the bulk modulus also assumes), from the cell's pressure. The strain energy is roughly what that swelling would take off the solution energy, and hasn't been taken off. A route's highest saddle includes the making of any vacancy, and so is its activation energy in equilibrium, along its easiest direction. Routes and sites that aren't listed aren't compared, and may be lower.", "known_errors": "These solution energies haven't been checked against measurements. In compounds, activation energies were on average 51% off the measured ones, and 9 of 10 were too high. That misses our mark for the values. In tests, a final mesh 1.6 times as dense moved 9 solution energies by 0.03 eV on average (0.9% of their size, and 0.06 eV at most). Cells of twice the size moved 15 solution energies by 0.05 eV on average (1.4% of their size, and 0.19 eV at most). VASP in our DFT code's place moved 9 solution energies by 0.01 eV on average (0.3% of their size, and 0.03 eV at most).", "doubts": ["Some of these results are doubtful; see the notes after them."], "host": {"name": "Ru₂Al₃", "structure": "Os₂Al₃ type", "space_group": "I4/mmm (139)", "r²SCAN lattice constants, Å": [3.077, 3.077, 14.287], "r²SCAN bulk modulus, GPa": 194, "supercell": "125 sites, at least 13.01 Å from their images", "formation energy, eV per atom": {"r²SCAN": -0.77, "PBEsol": -0.67, "RPBE": -0.67, "optB86b-vdW": -0.67}, "r²SCAN mean Bader charges, e": {"Ru": -2.96, "Al": 1.98}, "r²SCAN chemical potentials, in eV from the pure elements'": {"Ru-rich": {"Ru": 0.0, "Al": -1.28}, "Al-rich": {"Ru": -1.91, "Al": 0.0}}}, "sites": {"on the Ru site": {"solution energy, eV": {"against pure Ru": {"r²SCAN": 1.38, "PBEsol": 1.45, "RPBE": 1.41, "optB86b-vdW": 1.49}, "Ru-rich": {"r²SCAN": 1.38, "PBEsol": 1.45, "RPBE": 1.41, "optB86b-vdW": 1.49}, "Al-rich": {"r²SCAN": -0.53, "PBEsol": -0.22, "RPBE": -0.28, "optB86b-vdW": -0.18}}, "in r²SCAN": {"guest's nearest atoms' distances, Å": {"Ru": [2.41, 3.06, 3.06, 3.06, 3.06], "Al": [2.65, 2.65, 2.65, 2.65, 2.69, 2.69, 2.69, 2.69]}, "guest's Bader charge, e": 0.56, "guest's Bader volume, Å³": 12.1, "guest's moment, μB": 1.2, "those distances in the perfect crystal, Å": {"Al": [2.51, 2.51, 2.51, 2.51, 2.65, 2.65, 2.65, 2.65, 2.86], "Ru": [3.02, 3.08, 3.08, 3.08, 3.08]}, "guest's distance from the site, Å": 0.33, "largest move of a host atom, Å": 0.28, "strain energy of the fixed cell, eV": 0.01, "atoms around the guest (x y z from it, Å)": "Ru 0.00 0.00 -2.41; Al 1.67 -1.67 -1.20; Al -1.67 1.67 -1.20; Al -1.67 -1.67 -1.20; Al 1.67 1.67 -1.20; Al 1.53 -1.53 1.60; Al -1.53 -1.53 1.60; Al 1.53 1.53 1.60; Al -1.53 1.53 1.60; Ru 3.04 0.00 0.34; Ru 0.00 -3.04 0.34; Ru 0.00 3.04 0.34; Ru -3.04 0.00 0.34; Al 0.00 0.00 3.25"}}, "on the Al site": {"solution energy, eV": {"against pure Al": {"r²SCAN": 0.35, "PBEsol": 0.48, "RPBE": 0.44, "optB86b-vdW": 0.47}, "Ru-rich": {"r²SCAN": -0.92, "PBEsol": -0.64, "RPBE": -0.68, "optB86b-vdW": -0.65}, "Al-rich": {"r²SCAN": 0.35, "PBEsol": 0.48, "RPBE": 0.44, "optB86b-vdW": 0.47}}, "agreement": "r²SCAN, PBEsol, RPBE and optB86b-vdW put its value against pure Al from 0.35 to 0.48 eV, a spread of 37% of r²SCAN's value.", "in r²SCAN": {"guest's nearest atoms' distances, Å": {"Ru": [2.63, 2.63, 2.63, 2.63, 2.63, 2.63, 2.63, 2.63], "Al": [2.8, 2.8, 3.06, 3.07, 3.07, 3.07]}, "guest's Bader charge, e": 1.2, "guest's Bader volume, Å³": 9.4, "guest's moment, μB": 0.0, "relaxation volume, Å³": -0.3, "those distances in the perfect crystal, Å": {"Ru": [2.65, 2.65, 2.65, 2.65, 2.65, 2.65, 2.65, 2.65], "Al": [2.77, 2.77, 3.08, 3.08, 3.08, 3.08]}, "guest's distance from the site, Å": 0.0, "largest move of a host atom, Å": 0.03, "strain energy of the fixed cell, eV": 0.0, "atoms around the guest (x y z from it, Å)": "Ru -1.52 -1.52 1.50; Ru 1.53 -1.52 1.50; Ru -1.52 -1.52 -1.51; Ru -1.52 1.53 1.50; Ru 1.53 -1.52 -1.51; Ru 1.53 1.53 1.51; Ru -1.53 1.53 -1.51; Ru 1.53 1.53 -1.51; Al 0.00 0.00 2.80; Al 0.00 0.00 -2.80; Al -3.06 0.00 0.00; Al 3.07 0.00 0.00; Al 0.00 -3.07 0.00; Al 0.00 3.07 0.00", "each Wyckoff site's energy over the lowest, with the quicker settings, eV": [["2a", 0.0], ["4e", 0.24]]}}}, "compared": {"Ru-rich": {"lowest of these sites": {"r²SCAN": "Al site", "PBEsol": "Al site", "RPBE": "Al site", "optB86b-vdW": "Al site"}, "each route's highest saddle over the guest on its lowest site, eV": {"by Ru vacancies": {"r²SCAN": 7.92, "PBEsol": 7.66, "RPBE": 7.24, "optB86b-vdW": 7.5}, "by Al vacancies": {"r²SCAN": 3.04, "PBEsol": 2.92, "RPBE": 2.59, "optB86b-vdW": 2.74}}, "lowest of these routes": {"r²SCAN": "by Al vacancies", "PBEsol": "by Al vacancies", "RPBE": "by Al vacancies", "optB86b-vdW": "by Al vacancies"}}, "Al-rich": {"lowest of these sites": {"r²SCAN": "Ru site", "PBEsol": "Ru site", "RPBE": "Ru site", "optB86b-vdW": "Ru site"}, "each route's highest saddle over the guest on its lowest site, eV": {"by Ru vacancies": {"PBEsol": 3.89, "RPBE": 3.47, "optB86b-vdW": 3.69}, "by Al vacancies": {"r²SCAN": 5.2, "PBEsol": 4.74, "RPBE": 4.43, "optB86b-vdW": 4.5}}, "lowest of these routes": {"r²SCAN": "by Ru vacancies", "PBEsol": "by Ru vacancies", "RPBE": "by Ru vacancies", "optB86b-vdW": "by Ru vacancies"}}}, "notes_on_the_results": {"doubts": ["The route by Ru vacancies has doubts, which its own record lists."]}, "run_times": ["r²SCAN relaxation of the perfect supercell, in our DFT code (125 atoms): 48 s on 16 vCPUs (AMD EPYC).", "r²SCAN single points at the full cutoff, on the fine mesh with a search for lower electronic states, and on the coarse mesh, in our DFT code, 3 runs (125 atoms): 27 to 41 s each on one H100.", "single points in PBEsol, RPBE, optB86b-vdW, in our DFT code, 3 runs (125 atoms): 10 to 23 s each on one H100.", "relaxations of a reference crystal or molecule in each functional, in our DFT code, 8 runs (1 to 5 atoms): 5 to 53 s each on 8 vCPUs (AMD EPYC).", "a search for single sites' forms with the learned potential PET-MAD-S 1.6, which only proposes structures, 2 runs (125 atoms): 79 to 137 s each on 4 vCPUs (AMD EPYC).", "r²SCAN relaxations of one site, in our DFT code, 2 runs (125 atoms): 293 to 295 s each on 8 vCPUs (AMD EPYC 9755)."]}